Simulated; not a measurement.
{"formula": "SrAu4Zn", "space_group": "C2/m", "property": "relaxed structure and formation energy", "method": {"name": "r²SCAN", "program": "dft", "known_error": "On alloys and other crystals with few anions or none in our tests, it missed measured formation enthalpies by 0.05 eV per atom and volumes by 1.5% on average. Its competing phases and elements may have used any of our builds. Put on one zero, their energies agreed within 0.13 meV per atom in nine of ten, but about one magnetic run in fifty ended in another state."}, "notes": ["A learned potential took the relaxation's first steps, and DFT finished it. No distortion of lower symmetry was looked for, except any that an order of spins or orbitals brings, so the crystal may be unstable against one.", "The values with spin–orbit coupling rest on a further run, with no atom moved. All the others leave it out.", "The hull is built from a list of measured and predicted phases of these elements, in the same method. Most of those were relaxed by a learned potential and then loosely by DFT, which in a few left the potential's cell as it was.", "In our tests the cohesive energies of 22 transition metals missed by 0.4 eV per atom on average, and a compound carries its elements' errors in proportion.", "The states at the Fermi level are averaged over about 0.1 eV.", "A label such as Au1 counts that element's sites, in the structure's order.", "The formation energy is relative to fcc Sr (ferromagnetic in r²SCAN, unlike the real metal; the moments lower that metal by about 8 meV per Sr atom), fcc Au and hcp Zn.", "Our list of phases has no other structure of this formula, so none was compared."], "values": {"formation_energy_eV_per_atom": -0.477, "energy_above_hull_meV_per_atom": 52, "cohesive_energy_eV_per_atom": 3.3, "band_gap_eV": 0.0, "states_at_fermi_level_per_eV_per_atom": 0.32, "unenhanced_sommerfeld_coefficient_mJ_per_K2_per_mol_of_atoms": 0.76, "density_g_per_cm3": 12.31, "volume_Å3_per_atom": 21.16, "magnetic_order": "none", "formation_energy_with_spin_orbit_eV_per_atom": -0.477, "band_gap_with_spin_orbit_eV": 0.0, "states_at_fermi_level_with_spin_orbit_per_eV_per_atom": 0.34, "dimensions_of_bonding": 3, "is_polar": false, "nearest_neighbours_Å": {"Au–Zn": 2.53, "Sr–Au": 3.16}, "neighbours": {"Sr": "12 Au at 3.16 to 3.61 Å and 3 Zn (1 at 3.41 and 2 at 3.68 Å)", "Au1": "2 Zn at 2.70 Å, 5 Au (3 at 2.84 and 2 at 2.98 Å) and 4 Sr (2 at 3.51 and 2 at 3.53 Å)", "Au2": "1 Zn at 2.53 Å, 6 Au (2 at 2.78, 2 at 2.84 and 2 at 3.21 Å) and 2 Sr at 3.16 and 3.44 Å", "Au3": "2 Zn at 2.62 and 2.76 Å, 6 Au at 2.74 to 3.21 Å and 3 Sr (1 at 3.18, 1 at 3.41 and 1 at 3.61 Å)", "Zn": "7 Au at 2.53 to 2.76 Å, 3 Sr (1 at 3.41 and 2 at 3.68 Å) and 1 Zn at 3.53 Å"}, "lowest_mixture_of_other_formulas": [{"formula": "Sr2Au6Zn3", "space_group": "R-3c", "share_of_atoms": 0.513, "formation_energy_eV_per_atom": -0.593, "structure_is_from": "the Materials Project"}, {"formula": "SrAu5", "space_group": "P6/mmm", "share_of_atoms": 0.4, "formation_energy_eV_per_atom": -0.482, "structure_is_from": "the Materials Project"}, {"formula": "SrAu8Zn4", "space_group": "I4/mmm", "share_of_atoms": 0.087, "formation_energy_eV_per_atom": -0.359, "structure_is_from": "Alexandria"}], "energy_above_that_mixture_meV_per_atom": 52}, "structure": {"cell": {"a": 10.39, "b": 7.192, "c": 7.179, "beta": 108.8}, "sites": [["Sr", "4i", 0.1751, 0, 0.7836], ["Au", "4g", 0, 0.3028, 0], ["Au", "4i", 0.1548, 0, 0.2129], ["Au", "8j", 0.1148, 0.2957, 0.4371], ["Zn", "4i", 0.4049, 0, 0.2473]], "relaxed_in": "r²SCAN", "before_relaxation": {"source": "a calculated one from the Alexandria database", "space_group": "C2/m", "cell": {"a": 10.486, "b": 7.259, "c": 7.283, "beta": 108.54}, "sites": [["Sr", "4i", 0.175, 0, 0.7824], ["Au", "4g", 0, 0.3029, 0], ["Au", "4i", 0.1526, 0, 0.2108], ["Au", "8j", 0.1143, 0.2956, 0.4359], ["Zn", "4i", 0.4036, 0, 0.246]]}}, "notes_on_the_results": {"notes": ["No lower state came from starting with parallel spins."]}, "run_times": {"relaxation_and_ground_state": ["The learned potential PET-MAD, first guess at the structure, which DFT may not use (12 atoms): 15 s on 4 vCPUs (AMD EPYC).", "r²SCAN single point, 2 runs (12 atoms): 12 s (48 k-points, spin-polarised) and 13 s (144 k-points, light settings) on 4 vCPUs (AMD EPYC).", "r²SCAN single point, 3 runs (12 atoms): from 13 s (144 k-points, spin-polarised, light settings) to 27 s (384 k-points) on 16 vCPUs (Intel Xeon), summing to 63 s.", "r²SCAN relaxation, 2 runs (12 atoms, 5 steps): 16 s (144 k-points) and 31 s (384 k-points) on 16 vCPUs (Intel Xeon).", "r²SCAN single point with band energies (12 atoms, 192 k-points, bands at 298 k-points): 50 s on 16 vCPUs (Intel Xeon).", "r²SCAN single point with density of states (12 atoms, 72 k-points, 576-point k-mesh for the density of states): 18 s on 16 vCPUs (Intel Xeon).", "r²SCAN+SOC single point with density of states (12 atoms, 72 k-points, 576-point k-mesh for the density of states): 2.2 min on 16 vCPUs (Intel Xeon).", "Together these used 86 vCPU-minutes."]}}